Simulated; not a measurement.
{"formula": "C8H13ClN4O3", "space_group": "C2", "property": "orbital make-up of the electronic states", "method": {"name": "r²SCAN+rVV10, with Löwdin's projections of the states", "program": "our DFT code", "known_error": "In our tests on 61 crystals, our DFT code and VASP agreed within 0.05 eV on a centre and 1 point on a share nine times in ten, but another choice of orbitals often changes a share by 10 to 60% of itself, and typically moves a centre by 0.1 eV, or by 0.3 for an early metal's d and 0.7 for a metal's p."}, "notes": ["Our DFT code projects the states on free atoms' orbitals, made orthogonal by Löwdin's method, and our own script averages over energy, so counts and shares are approximate.", "A shell's centre is the mean energy of the middle 80% of its filled states, over all its element's atoms, and its marks are the means around their 10% and 90% points. Its count includes its share of the bonds, so a formally empty shell has one too.", "Energies are from the valence-band top, and states are counted down to −12 eV. A shell may have gaps between its marks, so its centre is a mean and needn't be a level. Weight in a distant band can pull a mark far out, and the centre too.", "The shares of the highest filled and the lowest empty state are means over any states that are degenerate with them. Those within 0.3 eV can differ, since a flatter band nearby can outweigh that state.", "The rest of the states lies in shells that aren't named, such as most elements' outer s, or in no orbital, as between the atoms.", "The remaining notes are on the crystal's structure and ground state.", "In a crystal of molecules, the gap in r²SCAN+rVV10 was typically 35 to 45% narrower than by G₀W₀ in our tests."], "caution": "Some of these results are doubtful; see the notes after them.", "values": {"filled_shells": {"C 2p": {"electrons_per_atom": 2.5, "centre_eV": -5.22, "lower_mark_eV": -9.3, "upper_mark_eV": -1.2}, "H 1s": {"electrons_per_atom": 0.6, "centre_eV": -6.29, "lower_mark_eV": -10.1, "upper_mark_eV": -2.9}, "O 2p": {"electrons_per_atom": 4.7, "centre_eV": -2.41, "lower_mark_eV": -6.4, "upper_mark_eV": -0.1}, "N 2p": {"electrons_per_atom": 3.7, "centre_eV": -6.15, "lower_mark_eV": -10.1, "upper_mark_eV": -1.3}, "Cl 3p": {"electrons_per_atom": 5.7, "centre_eV": -0.87, "lower_mark_eV": -1.4, "upper_mark_eV": -0.5}}, "shares_within_0.3_eV_of_the_valence_band_top_percent": {"O 2p": 54, "C 2p": 19, "N 2p": 17, "Cl 3p": 5, "H 1s": 3, "the rest": 2}, "shares_within_0.3_eV_of_the_conduction_band_bottom_percent": {"C 2p": 53, "N 2p": 36, "H 1s": 2, "O 2p": 1, "the rest": 8}, "shares_of_the_highest_filled_state_percent": {"O 2p": 74, "C 2p": 11, "N 2p": 10, "H 1s": 2, "the rest": 2}, "shares_of_the_lowest_empty_state_percent": {"C 2p": 53, "N 2p": 33, "H 1s": 4, "O 2p": 3, "the rest": 8}}, "structure": {"cell": {"a": 16.655, "b": 6.795, "c": 9.593, "beta": 107.99}, "sites": [["C", "4c", 0.0186, 0, 0.2095], ["C", "4c", 0.097, 0.9935, 0.3434], ["C", "4c", 0.1038, 0.4737, 0.2336], ["C", "4c", 0.124, 0.5139, 0.4698], ["C", "4c", 0.1299, 0.0885, 0.8434], ["C", "4c", 0.1881, 0.4552, 0.3045], ["C", "4c", 0.1998, 0.1249, 0.7739], ["C", "4c", 0.2416, 0.9285, 0.7574], ["H", "4c", 0.0087, 0.8559, 0.1555], ["H", "4c", 0.0014, 0.5309, 0.3113], ["H", "4c", 0.0302, 0.1032, 0.1303], ["H", "4c", 0.0459, 0.0609, 0.638], ["H", "4c", 0.0692, 0.466, 0.1186], ["H", "4c", 0.1133, 0.5372, 0.5742], ["H", "4c", 0.1738, 0.1916, 0.6661], ["H", "4c", 0.1927, 0.8343, 0.6874], ["H", "4c", 0.197, 0.8185, 0.1869], ["H", "4c", 0.2031, 0.7028, 0.0339], ["H", "4c", 0.2298, 0.3851, 0.8876], ["H", "4c", 0.2337, 0.3551, 0.1367], ["H", "4c", 0.2571, 0.4666, 0.5395], ["O", "4c", 0.0916, 0.0463, 0.4642], ["O", "4c", 0.1463, 0.0838, 0.9778], ["O", "4c", 0.1648, 0.9334, 0.3219], ["N", "4c", 0.0538, 0.0568, 0.7475], ["N", "4c", 0.0657, 0.5102, 0.3387], ["N", "4c", 0.1989, 0.4811, 0.4516], ["N", "4c", 0.238, 0.764, 0.1328], ["Cl", "4c", 0.1172, 0.5687, 0.8412]], "relaxed_in": "r²SCAN+rVV10", "starting_structure": "a measured one from the Crystallography Open Database"}, "ground_state": {"method": "r²SCAN+rVV10", "program": "our DFT code", "energy_above_hull_meV_per_atom": 147, "magnetic_order": "none"}, "notes_on_the_results": {"notes": ["What a shell has below the lowest energy that is counted, as in the 2s bands of N, O and F, is left out, so its count can be short. That limit may run through a band here, so the marks and centres of H 1s and N 2p may depend on it."]}, "run_times": {"this_property": ["Our DFT code, r²SCAN+rVV10 single point with density of states (58 atoms, 48 k-points, 486-point k-mesh for the density of states): 2.6 min on 16 vCPUs (AMD EPYC)."]}}